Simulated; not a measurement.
{"formula": "CsAgO", "space_group": "I4/mmm", "property": "point defect", "of": {"defect": "Sm on Ag's site"}, "method": {"name": "DD-RSH-CAM supercell at one k-point, with the atoms held where r²SCAN+rVV10 left them after a search in PBEsol, and corrected for its size, with the 4f electrons of Sm held in the core, as many as Sm³⁺ has", "program": "VASP 6.6.1, with our DFT code for the band gap and the permittivities, and pydefect 0.10.1 for the correction", "known_error": "This sort of defect wasn't checked systematically, but donors' levels deeper than 0.1 eV were 0.4 eV from measured ones on average, and anion vacancies' 0.2 eV; any level at which the 4f shell of Sm gains or loses an electron is missing, and so is any charge that needs one."}, "notes": ["Charges from +2 to 0 were calculated, in a supercell of 48 atoms whose images lie 11.8 Å apart. There, at one mean-value k-point, away from Γ, VASP relaxed nine defect structures with PBEsol, and then, with r²SCAN+rVV10, the best at each charge that the defect held. A relaxation stops, often at its first step in the second functional, once it is predicted to gain under 4 meV more in the first or 8 meV in the second, and that gain is counted. One that runs out of steps may have up to 50 meV left. The size correction (after Kumagai and Oba) uses a static permittivity of 6.4 to 7.0 by axis.", "Only the nearest neighbours are listed, so longer bonds may be left out.", "In our tests on nine oxides of Zn, Cd or main-group metals, DD-RSH-CAM's gap was always wider than the measured one, by 0.7 eV on average. So this gap may be too wide, and levels may lie nearer one edge or both than is given.", "The remaining notes are on the crystal's structure and ground state.", "A measured crystal that otherwise matches it is reported with a distortion to a lower symmetry, which the calculated one lacks.", "r²SCAN+rVV10 puts Cu's and Ag's filled d levels too high, so such a compound's gap is typically 0.8 to 1.5 eV too narrow, and can close."], "caution": "Some of these results are doubtful; see the notes after them.", "structure": {"cell": {"a": 10.131, "c": 6.129}, "sites": [["Cs", "8i", 0.3036, 0, 0], ["Ag", "8h", 0.3572, 0.3572, 0], ["O", "8j", 0.2144, 0.5, 0]], "relaxed_in": "r²SCAN+rVV10", "starting_structure": "a measured one from the Crystallography Open Database"}, "values": {"host_band_gap_eV": 4.31, "stable_charges": [2, 1, 0], "further_charges_may_be_stable": true, "transition_levels": [{"charges": "+2/+1", "above_valence_band_eV": 2.32, "below_conduction_band_eV": 1.99}, {"charges": "+1/0", "above_valence_band_eV": 3.41, "below_conduction_band_eV": 0.9}]}, "ground_state": {"method": "r²SCAN+rVV10", "program": "our DFT code", "energy_above_hull_meV_per_atom": 0, "magnetic_order": "none"}, "notes_on_the_results": {"notes": ["VASP then ran DD-RSH-CAM on three of the defect's structures and on the perfect cell, with the atoms held. Those are the states that were stable in r²SCAN or might become so, and the hybrid hasn't tested any other charge. The valence-band top is the perfect cell's highest level, moved by r²SCAN's step from its k-point to the true top, and the gap of 4.3 eV is DD-RSH-CAM's by our DFT code. DD-RSH-CAM's share of exact exchange falls from 100% at short range to 27% at long range, which is the inverse of the crystal's electronic permittivity, and is half way between at 0.4 Å.", "As the Fermi level rises through the gap, the defect's charge goes from +2 to +1, then 0. (+2/+1) lies 2.32 eV above the valence-band top and 1.99 eV below the conduction-band bottom. (+1/0) lies 3.41 eV above the valence-band top and 0.90 eV below the conduction-band bottom. No negative state was found to be stable in the gap.", "Counting from the valence-band top, the study from r²SCAN+rVV10's energies, in HSE06's gap of 2.7 eV, has (+2/+1) at 1.33 eV; (+1/0) at 2.21 eV. That puts (+2/+1) 1.42 eV and (+1/0) 0.53 eV below HSE06's conduction-band bottom.", "At a charge of +2, it has 2 O at 2.05 Å, where Ag had 2 O at 2.05 Å, and lies 1.2 Å off the site. At a charge of +1, with one unpaired electron and 59% of the atoms' spin on one Sm, it has 2 O at 2.10 Å, where Ag had 2 O at 2.05 Å, and lies 1.0 Å off the site. At a charge of 0, it has 2 O at 2.10 Å, where Ag had 2 O at 2.05 Å, and lies 0.9 Å off the site.", "At a charge of +2, DD-RSH-CAM leaves a force of 1.7 eV/Å, net of any in the perfect cell, on an atom, so that state might gain up to some tenths of an eV by relaxing.", "The 4f electrons of Sm are held in the core, so any band edge, level or trapping that they would bring is left out. No run was made at a negative charge, since the search stops where PBEsol shows no level of the defect's own for more electrons, so such a state isn't ruled out.", "The remaining notes are on the crystal's structure and ground state.", "The crystal's relaxation began in space group I4/m with 12 atoms in the primitive cell, and ended within 0.03 Å of the higher symmetry of space group I4/mmm.", "Learned potentials relaxed some other structures of this formula and put them higher, and DFT didn't calculate them, so one may still be lower."]}, "run_times": {"this_property": ["Our DFT code, r²SCAN DFPT permittivity and Born charges with their ground state (12 atoms, 45 k-points, further k-points of its own for the field's response): 19 s on 16 vCPUs (AMD EPYC).", "Our DFT code, RPA@r²SCAN dielectric matrix at one q-point with its ground state (12 atoms, 3 k-points, 1,312 empty bands, 150 eV screening cutoff): 53 s on 16 vCPUs (Intel Xeon).", "Our DFT code, DD-RSH-CAM single point (12 atoms, 45 k-points): 35 s on 16 vCPUs (AMD EPYC).", "Our DFT code, r²SCAN single point, 2 runs (12 atoms): 8 s (32 k-points) and 17 s (160 k-points) on 4 vCPUs (AMD EPYC).", "Our DFT code, r²SCAN single point with band energies, 2 runs (12 atoms, 32 k-points): 7 s (bands at 3 k-points) and 16 s (bands at 34 k-points) on 4 vCPUs (AMD EPYC).", "Our DFT code, HSE06 single point (12 atoms, 45 k-points): 41 s on 16 vCPUs (AMD EPYC).", "Our DFT code, r²SCAN single point with band energies (12 atoms, 81 k-points, bands at 4 k-points): 13 s on 4 vCPUs (AMD EPYC).", "Our DFT code, r²SCAN DFPT Γ-point phonons, permittivity and Born charges with their ground state (12 atoms, 45 k-points, further k-points of its own for the field's response): 34 s on 16 vCPUs (AMD EPYC).", "pydefect, finite-size charge corrections, 9 runs: 2 to 3 s each on 4 vCPUs, summing to 20 s.", "Its runs, timed or not, include those on the perfect crystal, and the semilocal search for the defect's structures."]}}